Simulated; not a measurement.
{"formula": "SrAg2TiS4", "space_group": "I222", "property": "relaxed structure and formation energy", "method": {"name": "r²SCAN", "program": "dft", "known_error": "On compounds other than oxides and halides in our tests, it missed measured formation enthalpies by 0.06 eV per atom and volumes by 1.6% on average. Its competing phases and elements may have used one too. Put on one zero, their energies agreed within 0.13 meV per atom in nine of ten, but about one magnetic run in fifty ended in another state."}, "notes": ["A learned potential took the relaxation's first steps, and DFT finished it. No distortion of lower symmetry was looked for, except any that an order of spins or orbitals brings, so the crystal may be unstable against one.", "The hull is built from a list of measured and predicted phases of these elements, in the same method. Most of those were relaxed by a learned potential and then loosely by DFT, which in a few left the potential's cell as it was.", "In our tests the cohesive energies of 22 transition metals missed by 0.4 eV per atom on average, and a compound carries its elements' errors in proportion.", "Our list of phases has no other structure of this formula, so none was compared.", "r²SCAN puts Cu's and Ag's filled d levels too high, so such a compound's gap is typically 0.6 to 1.1 eV too narrow, and can close."], "caution": "Some of these results are doubtful; see the notes after them.", "structure": {"cell": {"a": 6.631, "b": 7.078, "c": 7.799}, "sites": [["Ag", "4i", 0, 0, 0.3118], ["Sr", "2b", 0.5, 0, 0], ["Ti", "2d", 0, 0.5, 0], ["S", "8k", 0.1899, 0.3065, 0.1687]], "relaxed_in": "r²SCAN", "before_relaxation": {"source": "a calculated one from the Alexandria database", "space_group": "I222", "cell": {"a": 6.63, "b": 7.177, "c": 7.823}, "sites": [["Ag", "4i", 0, 0, 0.3101], ["Sr", "2b", 0.5, 0, 0], ["Ti", "2d", 0, 0.5, 0], ["S", "8k", 0.189, 0.3084, 0.1706]]}}, "values": {"formation_energy_eV_per_atom": -1.207, "energy_above_hull_meV_per_atom": 17, "cohesive_energy_eV_per_atom": 4.21, "band_gap_eV": 0.37, "gap_is_direct": true, "least_direct_gap_eV": 0.37, "density_g_per_cm3": 4.35, "volume_Å3_per_atom": 22.87, "magnetic_order": "none", "dimensions_of_bonding": 3, "is_polar": false, "nearest_neighbours_Å": {"Ti–S": 2.28, "Ag–S": 2.48, "Sr–S": 3.18}, "neighbours": {"Ag": "4 S (2 at 2.48 and 2 at 2.75 Å) and 1 Ag at 2.94 Å [AgS₄, with angles of 88, 95, 132 and 173°]", "Sr": "8 S (4 at 3.18 and 4 at 3.27 Å) [SrS₈ triangular dodecahedron]", "Ti": "4 S at 2.28 Å [TiS₄ tetrahedron, angles 106 to 113°]", "S": "1 Ti at 2.28 Å, 2 Ag at 2.48 and 2.75 Å and 2 Sr at 3.18 and 3.27 Å"}, "shortest_distances_of_other_pairs_Å": {"Ag–Ti": 3.63, "Ag–Sr": 3.83, "Sr–Ti": 3.9}, "lowest_mixture_of_other_formulas": [{"formula": "Ag2S", "space_group": "Cmcm", "share_of_atoms": 0.375, "formation_energy_eV_per_atom": -0.125, "structure_is_from": "the Materials Project"}, {"formula": "TiS2", "space_group": "P-3m1", "share_of_atoms": 0.375, "formation_energy_eV_per_atom": -1.498, "structure_is_from": "the Materials Project"}, {"formula": "SrS", "space_group": "Fm-3m", "share_of_atoms": 0.25, "formation_energy_eV_per_atom": -2.464, "structure_is_from": "the Materials Project"}], "energy_above_that_mixture_meV_per_atom": 17}, "notes_on_the_results": {"notes": ["With a gap as narrow as this crystal's, r²SCAN can put the wrong valley lowest, as it does in Ge.", "Through its 4 S, Ag shares edges with 4 Sr, and corners with 4 Ag (Ag–S–Ag 142°) and 4 Ti. Through its 8 S, Sr shares edges with 8 Ag and 2 Ti, and corners with 8 Sr and 4 Ti. Through its 4 S, Ti shares edges with 2 Sr, and corners with 8 Ag and 4 Sr.", "The formation energy is relative to fcc Ag, fcc Sr (ferromagnetic in r²SCAN, unlike the real metal; the moments lower that metal by about 8 meV per Sr atom), ω-Ti (lower in r²SCAN than its usual form) and orthorhombic S₈.", "No moments survive from a start with parallel spins.", "The band gap is direct, at the zone-boundary point k = (0, 0, 1). Here k is in the reciprocal axes of the conventional cell."]}, "run_times": {"relaxation_and_ground_state": ["The learned potential PET-MAD, first guess at the structure, which DFT may not use (8 atoms): 13 s on 4 vCPUs (Intel Xeon).", "r²SCAN single point, 4 runs (8 atoms): from 10 s (4×4×4 k-mesh, light settings) to 19 s (6×6×6 k-mesh) on 4 vCPUs (AMD EPYC), summing to 58 s.", "r²SCAN relaxation (8 atoms, 108 k-points, 5 steps): 23 s on 4 vCPUs (AMD EPYC).", "r²SCAN single point with band energies (8 atoms, 5×5×5 k-mesh, bands at 153 k-points): 12 s on 16 vCPUs (AMD EPYC).", "r²SCAN single point with band energies, 2 runs (8 atoms, 5×5×5 k-mesh): 11 s (bands at 15 k-points) and 13 s (bands at 19 k-points) on 4 vCPUs (AMD EPYC).", "Together these used 11 vCPU-minutes."]}}